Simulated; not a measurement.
{"formula": "Lu2ZrO5", "space_group": "Cmcm", "property": "dielectric response", "method": {"name": "r²SCAN perturbation theory, at 0 K", "program": "dft", "known_error": "In our tests against measurements, in r²SCAN, electronic permittivities under 5, in transition metals' compounds, were typically 10% off (4 crystals), and static ones under 20 were 4% off (85, mostly measured at room temperature)."}, "notes": ["The indices and the reflectance, at normal incidence, hold well below the gap and above the vibrations, and the polarisability is by Clausius and Mossotti's relation. A single permittivity is a mean over directions, and the single index and the reflectance follow from the mean electronic permittivity. The principal indices are listed lowest first, and the birefringence is their spread.", "Tensors have x along a and y in the plane of a and b, and a Born tensor is that of the atom at its site's listed position, with a row for each direction of the field. An element's sites are numbered in the structure's order.", "The listed frequencies are harmonic, at Γ and transverse, with each degenerate set given once. Stability away from Γ wasn't calculated.", "The remaining notes are on the crystal's structure and ground state.", "The gap in r²SCAN is typically 20 to 30% too narrow, by our tests."], "structure": {"cell": {"a": 4.059, "b": 10.937, "c": 10.772}, "sites": [["Lu", "8f", 0, 0.1397, 0.0641], ["Zr", "4c", 0, 0.8201, 0.25], ["O", "4c", 0, 0.2556, 0.25], ["O", "8f", 0, 0.0481, 0.6182], ["O", "8f", 0, 0.2948, 0.5828]], "relaxed_in": "r²SCAN", "starting_structure": "a calculated one, made by putting other elements into a structure from the Materials Project or the Crystallography Open Database and relaxing it with the learned potential PET-OMat"}, "values": {"static_permittivity": 11.8, "electronic_permittivity": 3.71, "ionic_permittivity": 8.06, "refractive_index": 1.93, "principal_refractive_indices": [1.898, 1.924, 1.957], "birefringence": 0.059, "reflectance_below_the_gap": 0.1, "electronic_polarisability_Å3_per_formula_unit": 13.6, "static_permittivity_tensor": [[10.6, 0, 0], [0, 9.3, 0], [0, 0, 15.4]], "electronic_permittivity_tensor": [[3.6, 0, 0], [0, 3.7, 0], [0, 0, 3.83]], "born_charges_e": [{"site": "Lu", "mean": 3.55, "tensor": [[3.36, 0, 0], [0, 3.79, 0.09], [0, 0.02, 3.49]]}, {"site": "Zr", "mean": 5.02, "tensor": [[4.69, 0, 0], [0, 4.41, 0], [0, 0, 5.95]]}, {"site": "O1", "mean": -2.45, "tensor": [[-3.67, 0, 0], [0, -1.54, 0], [0, 0, -2.15]]}, {"site": "O2", "mean": -2.42, "tensor": [[-0.95, 0, 0], [0, -3.26, -0.72], [0, -0.97, -3.05]]}, {"site": "O3", "mean": -2.41, "tensor": [[-2.92, 0, 0], [0, -1.96, 0.34], [0, 0.23, -2.34]]}], "infrared_active_frequencies_cm-1": [86, 137, 143, 206, 223, 235, 270, 301, 330, 378, 407, 428, 430, 473, 547, 548, 598, 699], "permittivity_that_each_adds": [0.0, 0.0, 0.17, 0.09, 0.32, 1.12, 0.63, 0.23, 1.86, 0.51, 1.81, 0.88, 0.11, 0.01, 0.0, 0.03, 0.13, 0.15], "other_optical_frequencies_cm-1": [83, 91, 109, 112, 115, 134, 136, 139, 181, 186, 190, 218, 241, 342, 356, 394, 395, 426, 429, 461, 479, 483, 500, 552, 581, 714, 721], "highest_polar_longitudinal_frequency_cm-1": 775}, "ground_state": {"method": "r²SCAN", "program": "dft", "energy_above_hull_meV_per_atom": 37, "magnetic_order": "none"}, "notes_on_the_results": {"notes": ["Of the 8.06 that the ions add to the mean permittivity, 1.86 comes from the vibration at 330 cm⁻¹ (kinetic energy 65% O and 31% Zr), 1.81 from that at 407 cm⁻¹ (90% O) and 1.12 from that at 235 cm⁻¹ (38% O, 31% Lu and 30% Zr). The lowest vibration that adds 0.1 or more is at 143 cm⁻¹ (72% Zr and 24% Lu), and adds 0.17. The polar vibrations' mean frequency, weighted by what each adds and taken over inverse squares, is 305 cm⁻¹.", "The lowest optical vibration's kinetic energy is 90% Lu, and the highest one's 98% O.", "The structure's symmetry forbids piezoelectricity."]}, "run_times": {"this_property": ["r²SCAN DFPT Γ-point phonons, permittivity and Born charges with their ground state (16 atoms, 48 k-points, further k-points of its own for the field's response): 3.4 min on 4 vCPUs (Intel Xeon Platinum 8488C)."]}}